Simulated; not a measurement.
{"formula": "ScCuGe", "space_group": "P-62m", "property": "Raman spectrum", "method": {"name": "harmonic modes at Γ, from force constants by perturbation theory in r²SCAN", "program": "The DFT code, with our own scripts for the modes and their symmetries", "known_error": "In our tests on 8 metals, half of 23 measured Raman lines were met within 2.1%, but three were 13 to 15% off."}, "notes": ["Only a few kinds of bond are examined in naming a mode's motion, so it may also stretch others.", "The lines' areas aren't calculated.", "The k-points can move a metal's low modes far: in our tests a denser mesh raised one by half in one metal, and made a large imaginary one real in another."], "caution": "Some of these results are doubtful; see the notes after them.", "structure": {"cell": {"a": 6.498, "c": 3.962}, "sites": [["Sc", "3f", 0.4279, 0, 0], ["Cu", "3g", 0.7573, 0, 0.5], ["Ge", "1a", 0, 0, 0], ["Ge", "2d", "1/3", "2/3", 0.5]], "relaxed_in": "r²SCAN", "starting_structure": "a calculated one from the Materials Project"}, "values": {"lines_allowed_by_symmetry": 10, "strongest_line_cm-1": null, "strongest_line_percent_of_area": null, "strongest_line_efficiency_1e-9_per_cm_per_sr": null, "total_efficiency_1e-9_per_cm_per_sr": null, "lines": [{"frequency_cm-1": 118, "symmetry": "E″", "kinetic_energy_and_motion": "Cu 99%; stretches Cu–Ge"}, {"frequency_cm-1": 125, "symmetry": "E′", "kinetic_energy_and_motion": "Cu 73%, Ge 26%"}, {"frequency_cm-1": 152, "symmetry": "E′", "kinetic_energy_and_motion": "Ge 74%, Sc 23%"}, {"frequency_cm-1": 157, "symmetry": "A1′", "kinetic_energy_and_motion": "Sc 56%, Cu 44%"}, {"frequency_cm-1": 175, "symmetry": "E′", "kinetic_energy_and_motion": "Cu 62%, Sc 25%; stretches Cu–Ge"}, {"frequency_cm-1": 191, "symmetry": "A1′", "kinetic_energy_and_motion": "Cu 56%, Sc 44%"}, {"frequency_cm-1": 212, "symmetry": "E′", "kinetic_energy_and_motion": "Ge 65%, Cu 19%, Sc 16%; stretches Cu–Ge"}, {"frequency_cm-1": 214, "symmetry": "E″", "kinetic_energy_and_motion": "Sc 99%"}, {"frequency_cm-1": 225, "symmetry": "E′", "kinetic_energy_and_motion": "Ge 55%, Sc 39%"}, {"frequency_cm-1": 270, "symmetry": "E′", "kinetic_energy_and_motion": "Sc 72%, Ge 26%"}], "optical_modes_by_where_symmetry_allows_them": {"Raman": "2A1′ + 2E″", "infrared": "3A2″", "Raman and infrared": "6E′", "neither Raman nor infrared": "A1″ + 2A2′"}}, "ground_state": {"method": "r²SCAN", "program": "dft", "energy_above_hull_meV_per_atom": 0, "magnetic_order": "none"}, "notes_on_the_results": {"notes": ["In r²SCAN the crystal has no gap, so any laser would be in resonance.", "A separate calculation of its harmonic spectrum, by frozen waves, found no imaginary mode at its own wavevectors."]}, "run_times": {"this_property": ["r²SCAN DFPT Γ-point phonons with their ground state (9 atoms, 832 k-points): 19 min on 16 vCPUs (AMD EPYC)."]}}